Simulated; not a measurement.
{"formula": "Sc2Ni3IrGe4", "space_group": "P-4m2", "property": "optical response and colour of a metal", "method": {"name": "r²SCAN", "program": "dft", "known_error": "In our tests on 21 metals, its reflectance near 633 nm missed the measured one by 4 percentage points in the median, but by 19 to 28 in copper, TiN and AuAl₂, and in an earlier test by 38 in VN."}, "notes": ["The spectrum is that of independent particles, without local fields or spin–orbit coupling. The free electrons' damping isn't calculated, but taken as 0.1 eV. The transitions between bands are smeared by 0.1 eV, and their lifetimes, which would smooth peaks and dips, are left out.", "A reflectance is a flat surface's at normal incidence, and the colour is that of its mirror reflection in daylight. They and ε are means over polarisations. The film is free-standing and has that mean ε, and the sunlight is AM1.5G. The sphere is far smaller than the wavelength, and a value for a range is a mean over photon energy.", "The lowest plasmon is taken as the first energy at which ε₁ rises through zero with an ε₂ under 2, or under 5 if that zero is sharp. The strongest peak of energy loss can lie far higher. Over 8 eV ε₁ often grazes zero, so the plasmon can be many eV wide, and another zero could have counted. Its energy hasn't been tested against measurement."], "structure": {"cell": {"a": 3.897, "c": 9.983}, "sites": [["Sc", "2g", 0, 0.5, 0.2539], ["Ni", "1a", 0, 0, 0], ["Ni", "2g", 0, 0.5, 0.6299], ["Ir", "1b", 0.5, 0.5, 0], ["Ge", "1c", 0.5, 0.5, 0.5], ["Ge", "1d", 0, 0, 0.5], ["Ge", "2g", 0, 0.5, 0.8552]], "relaxed_in": "r²SCAN", "starting_structure": "a guess, made by putting other elements into a known structure and scaling its cell"}, "values": {"unscreened_plasma_energy_of_free_electrons_eV": 4.37, "least_unscreened_plasma_energy_over_polarisations_eV": 4.29, "polarisation_of_plasmon_and_onset": "none, as they are those of the mean ε", "lowest_plasmon_eV": 18.03, "interband_onset_eV": null, "reflectance_percent": {"450 nm": 50, "550 nm": 50, "633 nm": 51, "650 nm": 51}, "permittivity_at_633_nm": {"ε1": 2.2, "ε2": 20}, "interband_ε2": {"0.5 eV": 30, "0.75 eV": 25, "1 eV": 25, "1.25 eV": 26, "1.5 eV": 23, "2 eV": 20, "3 eV": 13, "5 eV": 9.6}, "colour_CIELAB": {"L*": 76, "a*": 2, "b*": 1, "C*": 2}, "sunlight_absorbed_by_an_opaque_piece_percent": 44, "daylight_through_a_10_nm_film_percent": 25, "width_of_hyperbolic_range_eV": 0.0, "absorption_of_a_small_sphere_in_water_um2_per_um3": {"400 to 700 nm": 15, "700 to 1350 nm": 5.7}, "mean_interband_ε2_from_800_to_2500_nm": 26}, "ground_state": {"method": "r²SCAN", "program": "dft", "energy_above_hull_meV_per_atom": 55, "magnetic_order": "none"}, "notes_on_the_results": {"notes": ["The free electrons' plasma energy is 4.37 eV (4.4 across c and 4.3 along c). The mean ε₁ first rises through zero at 1.08 eV, but with an ε₂ of 27 that is too damped to count as a plasmon. The lowest zero that is sharp, or has little loss, is the plasmon at 18.03 eV.", "The mean ε₂ of the transitions between bands is already over 1 at 0.3 eV, the lowest energy that is looked at, so no onset is given. A clear window, in which it stays under 1 just above the plasmon, is looked for only where the plasmon lies under 5 eV.", "At 633 nm, depending on the polarisation, it reflects 53% across c and 47% along c, a contrast of 6 points.", "The absorption of a small sphere of it in water has no strong, clear peak between 0.5 and 5 eV, but rises to 49 μm² per μm³ by 5 eV. The sphere's plasmon needs ε₁ near −3.5 and a small ε₂.", "From 4.11 eV to 5.10 eV, ε₁ is negative for one polarisation and positive for another, and that is the widest of several such stretches. But to count as hyperbolic it has to be larger in size than ε₂ in both, and no such range is 0.05 eV wide. Within that stretch it comes nearest at 4.65 eV, where ε is 1.7 + 9.7i across c and −1.6 + 9.1i along c."]}, "run_times": {"this_property": ["r²SCAN single point with independent-particle optics (10 atoms, 384 k-points, 192-point k-mesh for the optics, 153 bands, k·p interpolation between the k-points): 97 s on 4 vCPUs (AMD EPYC)."]}}